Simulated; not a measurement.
{"formula": "LaMgPtAl", "space_group": "Amm2", "property": "electric field gradients and quadrupole couplings", "method": {"name": "r²SCAN", "program": "dft", "known_error": "These runs use's own PAW data, which differ from the ground state's."}, "notes": ["The gradients are for atoms at rest. Vzz is the tensor's principal value of largest size. A coupling is the size of eQVzz/h, for the isotope's tabulated quadrupole moment Q (Stone, IAEA, INDC(NDS)-0833, 2021). A site's number counts its element's sites in the structure's order.", "Spin–orbit coupling is left out, which can move the gradients at and beside Pt. In our tests it moved some heavy elements' by next to nothing, and Bi's in Bi₂Se₃ by over half."], "caution": "Some of these results are doubtful; see the notes after them.", "structure": {"cell": {"a": 7.622, "b": 4.395, "c": 10.487}, "sites": [["La", "2a", 0, 0, 0], ["La", "2b", 0.5, 0, 0.1237], ["Mg", "4c", 0.1968, 0, 0.7202], ["Pt", "2a", 0, 0, 0.2902], ["Pt", "2b", 0.5, 0, 0.8538], ["Al", "4c", 0.3099, 0, 0.4032]], "relaxed_in": "r²SCAN", "starting_structure": "a calculated one from the Open Quantum Materials Database"}, "values": {"sites": {"La1": {"Vzz_1e21_V_per_m2": 10.5, "asymmetry": 0.14, "isotope": "139La", "quadrupole_coupling_size_MHz": 52.2, "highest_NQR_line_MHz": 11.2}, "La2": {"Vzz_1e21_V_per_m2": 12.1, "asymmetry": 0.58, "isotope": "139La", "quadrupole_coupling_size_MHz": 60.3, "highest_NQR_line_MHz": 12.5}, "Mg": {"Vzz_1e21_V_per_m2": 1.22, "asymmetry": 0.7, "isotope": "25Mg", "quadrupole_coupling_size_MHz": 5.85, "highest_NQR_line_MHz": 1.63}, "Pt1": {"Vzz_1e21_V_per_m2": 22.1, "asymmetry": 0.66, "Vzz_axis": "along c"}, "Pt2": {"Vzz_1e21_V_per_m2": 47.0, "asymmetry": 0.38, "Vzz_axis": "along c (towards a neighbouring La)"}, "Al": {"Vzz_1e21_V_per_m2": 1.36, "asymmetry": 0.45, "isotope": "27Al", "quadrupole_coupling_size_MHz": 4.81, "highest_NQR_line_MHz": 1.39}}}, "ground_state": {"method": "r²SCAN", "program": "dft", "energy_above_hull_meV_per_atom": 18, "magnetic_order": "none"}, "notes_on_the_results": {"notes": ["By Löwdin's projections in the DFT code, Pt1's d orbitals hold 9.16 electrons, and dxy + dx²−y² − (dxz + dyz)/2 − dz² is +0.05, with z along the axis of Vzz; Pt2's d orbitals hold 9.06 electrons, and dxy + dx²−y² − (dxz + dyz)/2 − dz² is −0.02, with z along the axis of Vzz. These counts move charge from anions to cations, so they compare only between sites with like neighbours, and to about 0.03 electron. A positive imbalance makes Vzz more positive, but uneven p orbitals, which aren't counted, often outweigh it.", "The gradient at Pt1 and Pt2 is what is left of large parts that cancel.", "At La1, La2, Mg and Al, a coarser mesh of k-points may change the gradient by up to a quarter, or by 0.04 × 10²¹ V/m² where it is small.", "We haven't compared a gradient at Pt1 and Pt2 with measurement, so the known error doesn't cover it."]}, "run_times": {"this_property": ["r²SCAN single point with electric field gradients (8 atoms, 2,240 k-points): 4.5 min on 4 vCPUs (Intel Xeon).", "r²SCAN single point with electric field gradients on a coarser k-mesh as a check (8 atoms, 1,080 k-points): 46 s on 4 vCPUs (Intel Xeon).", "r²SCAN single point (8 atoms, 540 k-points): 37 s on 4 vCPUs (AMD EPYC).", "Together these used 24 vCPU-minutes."]}}